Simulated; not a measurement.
{"material": "amorphous SiO₂/largely crystalline HfO₂ with an oxide layer of 75% Al and 25% Sc", "family": "dipole layers between amorphous silica and largely crystalline hafnia", "design": {"dopant": "Sc", "codopant": "Al", "share": 75}, "added_cations_1e14_per_cm2": {"Al": 5.44, "Sc": 1.81}, "method": "Learned potentials made this structure. NEP89 quenched the two films, and PET-MAD relaxed them, and then, with every mass set to 25 u, melted the middle of the stack at 5000 K, held it at 3200 K for 4.5 ps, cooled it to 1400 K in 9 ps and then to 100 K, and relaxed it. r²SCAN at 500 eV (PAW, Γ point, dipole correction) then relaxed it for up to 12 steps, towards 0.12 eV/Å. Atoms tagged 0 stayed where the potentials put them, and those tagged 2 moved as one body. The undoped stacks' and crystalline oxides' values were calculated beforehand in the DFT code, with the same PAW files. A threshold shift is the vacuum step of a blank, which is the same stack with a layer of HfO₂, less this stack's.", "check_against_measurements": "This method missed its check: for six elements, differences between mean shifts were 0.32 V off, where 0.25 was allowed and predicting no change gives 0.44. That supports a large change's direction, and not its size. The other quantities are unchecked. Measured with Al alone, in other stacks: +40 mV for each 10¹⁴/cm² (Suarez-Segovia et al., IEEE Electron Device Letters), and +0.12 V for 0.56 nm of its oxide (Zheng et al., IEEE Transactions on Electron Devices, 2022). Measured with Sc alone, in other stacks: −0.05 V for a whole film of its oxide, with fixed charge taken out (Adachi et al., ECS Transactions 11(4), 157, 2007).", "limits": "There is no silicon channel, gate metal or fixed charge, and the layer was put at the interface by hand. The potentials have no explicit long-range electrostatics. PET-MAD's energies favour large dipoles more than r²SCAN's do, so it probably exaggerates differences between layers. The slab's free faces can set its gap. The melt's height is fixed by an assumed volume for each oxide, which the added thickness mostly repeats.", "note": "This is one small glass. Its step scatters from glass to glass by 0.6 to 1.2 V, depending on the layer, so only the mean of many is a prediction. A state's shares are as the DFT code divides it among the atoms, and another division would give other shares.", "zero_of_the_shifts": "The blank only adds HfO₂ to HfO₂, which should shift nothing, yet its vacuum step lies 0.26 ± 0.05 V from that of the stack with no layer, for an unknown cause. So the zero of these shifts is unsure by about that much, and those from the blank were mostly more negative than the measured ones.", "threshold_shift_of_all_cells_V": {"mean": 0.098, "standard_error": 0.076, "cells": 128, "mean_from_the_stack_with_no_layer": 0.363}, "r2SCAN": {"vacuum_step_hafnia_less_silica_eV": -1.284, "slab_gap_eV": 3.444, "highest_filled_state_shares": {"Si": 0.02, "O": 0.95, "Hf": 0.0, "Al": 0.01, "Sc": 0.02}, "lowest_empty_state_shares": {"Si": 0.0, "O": 0.39, "Hf": 0.6, "Al": 0.0, "Sc": 0.0}, "threshold_shift_V": -0.549, "largest_force_left_eV_per_angstrom": 0.088, "dopants": {"Al": {"effective_coordination_number": 4.01, "oxygen_bond_angstrom": 1.788, "share_of_its_oxygens_on_Si": 0.55, "share_of_its_oxygens_on_Hf": 0.55}, "Sc": {"effective_coordination_number": 3.97, "oxygen_bond_angstrom": 2.004, "share_of_its_oxygens_on_Si": 0.75, "share_of_its_oxygens_on_Hf": 0.12}}, "Si_O_Si_bridges": 37, "oxygens_on_one_Si": 21, "O_O_bonds": 0}, "structure_from_the_learned_potentials": {"cell_angstrom": [10.5, 10.5, 29.0], "elements": "Si O O O O Si O Si O O O O O O O O Si O O O O Si Si O Si Si Si Si O O O O O O O O O Si O O O Si Si O O O Si O Si Si Si Si O O Si O O O O O O O Si Si O O Si Si O Si O O Hf O O O Hf O O Hf O Hf Hf Hf O O O Hf Hf Hf O O O O O O O O O O O Hf O Hf Hf O O O Hf Hf O Hf O Hf O O O O O Hf Hf O O O O O Hf O O O O Hf Hf O Hf O O O O O O O Hf Hf O O O Al O O O O O Al Sc O Al O Al Sc O O Al Al", "tags": "11111001100110100000000001110111011111111100100110011011011010110000000121211111112121121212121212212222112111111121222221222111221221112222122211111111111111111111", "positions_angstrom": [[2.616, 9.616, 11.086], [8.111, 6.88, 11.382], [10.347, 10.442, 17.646], [2.192, 6.623, 12.739], [3.954, 10.377, 10.595], [8.188, 0.898, 7.044], [1.486, 5.811, 5.395], [5.43, 1.505, 13.603], [2.538, 8.069, 10.616], [5.612, 6.841, 7.392], [10.018, 4.666, 8.655], [7.839, 4.306, 11.695], [0.189, 0.342, 15.169], [2.063, 1.444, 8.015], [8.86, 9.218, 10.504], [3.98, 1.221, 6.067], [5.26, 0.381, 6.637], [0.76, 6.857, 7.711], [5.217, 0.581, 8.238], [10.128, 4.132, 6.148], [8.543, 2.496, 7.371], [6.962, 6.324, 8.19], [1.515, 7.2, 6.304], [6.756, 0.891, 6.232], [4.861, 9.972, 9.346], [1.537, 6.963, 11.224], [10.186, 1.814, 11.229], [9.06, 5.634, 14.652], [9.312, 0.175, 6.07], [6.202, 2.526, 12.562], [0.107, 7.616, 11.546], [7.547, 5.685, 14.18], [3.102, 7.544, 6.518], [2.416, 9.59, 12.694], [5.832, 5.932, 12.278], [6.298, 0.148, 13.558], [6.268, 9.438, 9.954], [0.138, 1.152, 16.535], [1.451, 10.415, 10.284], [10.354, 1.662, 9.629], [6.61, 5.617, 9.644], [7.728, 2.966, 12.632], [1.259, 4.335, 6.109], [4.125, 8.691, 8.653], [1.434, 5.771, 10.083], [7.865, 5.227, 7.325], [2.407, 1.551, 6.385], [8.732, 8.83, 13.102], [9.075, 8.131, 11.712], [0.943, 5.465, 8.532], [9.067, 4.085, 7.404], [7.741, 9.169, 9.348], [8.214, 2.897, 14.167], [0.387, 9.993, 7.934], [3.804, 9.654, 16.016], [10.123, 5.292, 13.504], [1.448, 0.438, 5.689], [8.702, 1.942, 11.716], [6.224, 7.937, 14.055], [7.754, 7.709, 8.623], [0.887, 1.965, 12.187], [8.077, 10.421, 8.389], [7.067, 5.659, 11.233], [6.103, 6.365, 13.851], [0.643, 8.482, 5.752], [5.111, 9.277, 6.313], [0.287, 9.986, 6.311], [4.492, 8.036, 7.196], [2.027, 2.975, 5.651], [0.948, 0.635, 8.936], [1.867, 4.512, 7.612], [5.018, 5.82, 14.933], [8.438, 9.7, 22.066], [9.131, 4.558, 18.338], [4.557, 9.693, 23.552], [8.703, 2.772, 19.953], [2.465, 1.141, 18.862], [6.135, 2.582, 19.815], [1.421, 4.332, 18.131], [10.076, 8.877, 15.954], [8.707, 8.17, 17.834], [5.772, 7.13, 19.599], [0.603, 0.939, 23.163], [2.427, 8.049, 18.618], [7.323, 0.951, 21.783], [0.188, 6.129, 19.46], [3.767, 3.69, 16.999], [5.855, 0.946, 23.177], [10.464, 5.752, 17.179], [3.195, 6.184, 22.072], [0.712, 7.685, 17.494], [1.748, 9.686, 23.591], [7.518, 6.202, 19.924], [4.558, 6.188, 23.554], [1.567, 1.882, 16.96], [1.75, 6.184, 23.591], [3.453, 10.16, 19.868], [7.003, 6.2, 23.605], [1.753, 2.685, 23.59], [5.361, 9.787, 16.36], [4.608, 4.444, 21.589], [0.606, 7.937, 23.168], [4.604, 0.941, 21.591], [0.605, 4.437, 23.166], [3.472, 4.722, 18.785], [5.468, 2.095, 15.131], [4.56, 2.696, 23.546], [6.018, 9.121, 19.376], [6.975, 9.204, 17.377], [9.938, 8.03, 19.417], [5.805, 7.396, 17.5], [5.53, 0.706, 19.573], [3.421, 6.525, 19.905], [10.494, 3.959, 19.624], [9.85, 0.951, 21.579], [9.188, 4.552, 15.885], [9.855, 7.945, 21.584], [4.608, 7.936, 21.594], [9.808, 9.7, 23.537], [5.854, 4.446, 23.179], [8.441, 6.2, 22.072], [6.812, 3.31, 17.117], [7.326, 7.948, 21.786], [7.003, 2.698, 23.599], [7.0, 9.698, 23.596], [1.37, 5.179, 15.828], [7.152, 4.077, 19.048], [8.806, 9.672, 20.04], [2.077, 0.936, 21.775], [9.809, 6.195, 23.545], [0.583, 1.948, 19.392], [8.439, 2.701, 22.068], [3.194, 9.687, 22.074], [1.074, 9.079, 19.623], [9.24, 0.893, 19.181], [2.951, 9.511, 17.428], [9.852, 4.448, 21.583], [2.081, 7.935, 21.782], [7.325, 4.453, 21.788], [2.077, 4.436, 21.777], [3.101, 2.814, 19.816], [9.811, 2.696, 23.539], [5.856, 7.944, 23.181], [3.193, 2.688, 22.068], [0.916, 8.284, 14.716], [9.478, 6.878, 15.639], [5.421, 5.121, 18.87], [8.198, 3.079, 15.917], [3.936, 1.518, 13.009], [9.346, 2.079, 16.853], [3.304, 6.428, 17.456], [3.627, 8.158, 15.238], [3.081, 0.248, 15.179], [2.1, 3.547, 16.325], [2.211, 1.232, 13.729], [8.08, 9.458, 15.636], [2.363, 8.206, 13.849], [2.023, 3.118, 14.588], [4.543, 6.854, 16.251], [1.47, 4.908, 13.866], [4.462, 1.364, 17.992], [7.333, 0.546, 18.363], [7.279, 9.32, 14.01], [5.157, 2.556, 16.735]]}, "structure_after_r2SCAN": {"cell_angstrom": [10.5, 10.5, 29.0], "elements": "Si O O O O Si O Si O O O O O O O O Si O O O O Si Si O Si Si Si Si O O O O O O O O O Si O O O Si Si O O O Si O Si Si Si Si O O Si O O O O O O O Si Si O O Si Si O Si O O Hf O O O Hf O O Hf O Hf Hf Hf O O O Hf Hf Hf O O O O O O O O O O O Hf O Hf Hf O O O Hf Hf O Hf O Hf O O O O O Hf Hf O O O O O Hf O O O O Hf Hf O Hf O O O O O O O Hf Hf O O O Al O O O O O Al Sc O Al O Al Sc O O Al Al", "tags": "11111001100110100000000001110111011111111100100110011011011010110000000121211111112121121212121212212222112111111121222221222111221221112222122211111111111111111111", "positions_angstrom": [[2.58, 9.592, 11.027], [8.014, 6.85, 11.352], [10.1, 10.365, 17.29], [2.106, 6.575, 12.635], [3.932, 10.338, 10.581], [8.188, 0.898, 7.044], [1.486, 5.811, 5.395], [5.164, 1.453, 13.298], [2.443, 8.066, 10.501], [5.612, 6.841, 7.392], [10.018, 4.666, 8.655], [7.69, 4.259, 11.563], [-0.032, 0.336, 14.817], [2.063, 1.444, 8.015], [8.829, 9.211, 10.504], [3.98, 1.221, 6.067], [5.26, 0.381, 6.637], [0.76, 6.857, 7.711], [5.217, 0.581, 8.238], [10.128, 4.132, 6.148], [8.543, 2.496, 7.371], [6.962, 6.324, 8.19], [1.515, 7.2, 6.304], [6.756, 0.891, 6.232], [4.861, 9.972, 9.346], [1.47, 6.958, 11.144], [9.967, 1.828, 11.078], [8.846, 5.547, 14.365], [9.312, 0.175, 6.07], [5.957, 2.481, 12.274], [0.027, 7.573, 11.472], [7.3, 5.564, 14.002], [3.102, 7.544, 6.518], [2.317, 9.519, 12.608], [5.656, 5.916, 12.092], [6.042, 0.092, 13.252], [6.261, 9.429, 9.955], [-0.1, 1.096, 16.208], [1.428, 10.463, 10.298], [10.284, 1.643, 9.515], [6.537, 5.595, 9.577], [7.491, 2.876, 12.401], [1.259, 4.335, 6.109], [4.125, 8.691, 8.653], [1.423, 5.724, 10.074], [7.865, 5.227, 7.325], [2.407, 1.551, 6.385], [8.627, 8.78, 13.072], [9.004, 8.085, 11.675], [0.943, 5.465, 8.532], [9.067, 4.085, 7.404], [7.726, 9.171, 9.335], [7.98, 2.757, 13.924], [0.387, 9.993, 7.934], [3.608, 9.659, 15.785], [9.903, 5.226, 13.207], [1.448, 0.438, 5.689], [8.447, 1.868, 11.452], [6.075, 7.887, 13.868], [7.754, 7.709, 8.623], [0.604, 2.074, 12.087], [8.077, 10.421, 8.389], [6.959, 5.64, 11.151], [5.895, 6.322, 13.668], [0.643, 8.482, 5.752], [5.111, 9.277, 6.313], [0.287, 9.986, 6.311], [4.492, 8.036, 7.196], [2.027, 2.975, 5.651], [0.948, 0.635, 8.936], [1.867, 4.512, 7.612], [4.773, 5.787, 14.702], [8.17, 9.64, 21.705], [8.88, 4.531, 18.017], [4.289, 9.633, 23.191], [8.454, 2.718, 19.598], [2.192, 1.031, 18.535], [5.882, 2.554, 19.488], [1.183, 4.266, 17.794], [9.802, 8.826, 15.594], [8.449, 8.058, 17.486], [5.509, 7.097, 19.306], [0.335, 0.879, 22.802], [2.168, 7.992, 18.311], [7.055, 0.891, 21.422], [-0.031, 6.088, 19.106], [3.539, 3.652, 16.706], [5.586, 0.886, 22.815], [10.251, 5.719, 16.86], [2.927, 6.124, 21.711], [0.453, 7.66, 17.175], [1.48, 9.626, 23.229], [7.263, 6.154, 19.6], [4.289, 6.128, 23.192], [1.313, 1.826, 16.662], [1.482, 6.124, 23.229], [3.206, 10.068, 19.55], [6.734, 6.14, 23.243], [1.484, 2.625, 23.228], [5.16, 9.801, 16.113], [4.339, 4.384, 21.227], [0.337, 7.877, 22.806], [4.335, 0.881, 21.23], [0.336, 4.377, 22.805], [3.245, 4.64, 18.497], [5.208, 2.062, 14.81], [4.292, 2.636, 23.184], [5.788, 9.084, 19.101], [6.747, 9.166, 17.115], [9.693, 7.997, 19.059], [5.525, 7.382, 17.231], [5.284, 0.677, 19.244], [3.152, 6.453, 19.583], [10.248, 3.906, 19.279], [9.582, 0.891, 21.218], [9.014, 4.46, 15.584], [9.586, 7.885, 21.222], [4.339, 7.876, 21.233], [9.539, 9.64, 23.176], [5.586, 4.386, 22.817], [8.172, 6.14, 21.71], [6.561, 3.256, 16.803], [7.057, 7.888, 21.425], [6.735, 2.638, 23.237], [6.732, 9.638, 23.234], [1.15, 5.139, 15.502], [6.905, 4.047, 18.719], [8.551, 9.62, 19.673], [1.808, 0.876, 21.414], [9.541, 6.135, 23.184], [0.331, 1.891, 19.053], [8.17, 2.641, 21.706], [2.925, 9.627, 21.712], [0.818, 9.08, 19.28], [8.997, 0.853, 18.826], [2.71, 9.482, 17.157], [9.584, 4.388, 21.221], [1.813, 7.875, 21.421], [7.057, 4.393, 21.426], [1.809, 4.376, 21.416], [2.84, 2.733, 19.482], [9.543, 2.636, 23.178], [5.588, 7.884, 22.82], [2.925, 2.628, 21.707], [0.747, 8.253, 14.495], [9.247, 6.82, 15.311], [5.178, 5.096, 18.539], [7.97, 3.02, 15.65], [3.669, 1.47, 12.708], [9.1, 2.003, 16.587], [3.018, 6.378, 17.157], [3.458, 8.152, 15.029], [2.901, 0.285, 14.984], [1.858, 3.512, 16.068], [1.966, 1.179, 13.523], [7.824, 9.536, 15.404], [2.213, 8.118, 13.703], [1.827, 3.054, 14.352], [4.289, 6.809, 16.014], [1.251, 4.783, 13.563], [4.196, 1.315, 17.672], [7.074, 0.521, 18.058], [7.053, 9.319, 13.799], [4.899, 2.496, 16.416]]}, "run_times": ["melt and quench of 2 cells with the learned potential PET-MAD, 64 runs (164 atoms): 2,439 to 7,395 s each on 4 vCPUs (AMD EPYC, Intel Xeon).", "r²SCAN relaxation, 128 runs (164 atoms): 96 to 941 s each on 16 vCPUs (AMD EPYC, Intel Xeon).", "HSE06 single point, 4 runs (164 atoms): 360 to 808 s each on 16 vCPUs (AMD EPYC, Intel Xeon)."]}